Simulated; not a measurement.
{"what": "One Ar atom of 25 eV hits bare TiN(100), after adding 22.4 F per nm² (half of it buried), along the normal, as an ion from a plasma would", "aimed_at": "a point 0.1 Å from the highest Ti atom", "series": "Other records change one of the energy, the projectile, the angle, the aim and the surface.", "method": "Born–Oppenheimer dynamics on r²SCAN forces from plane-wave PAW DFT in VASP, at a cutoff of 400 eV, with the PAW files Ti_sv_GW, N_GW_new, F_GW_new and Ar_GW, the Γ point, Gaussian smearing of 0.2 eV and no dipole correction. Our script moved the atoms by velocity Verlet, with a varying time step. The slab was relaxed in r²SCAN, to forces of 0.04 eV/Å, and starts at rest, with no thermal or zero-point motion. The Ar arrives as a neutral atom with 25 eV far from the surface, and stands for an ion that has been neutralised on its way in. The atoms at the slab's back are on weak springs, with friction and a mass of at least 16 daltons, so that they take up the shock as a deep solid would. Atoms over 5.3 Å to the side of the first contact have a weaker friction, which takes up what would have spread sideways, unless the projectile has touched them or they're off their sites. Spin-polarised states are tried as atoms come loose, but only for H and for those with two or more unpaired electrons when free, and not always for fast ones, which can be taken out from 1 Å beyond a bond's length. If a trial's state is lower, and the atom or group that gains the moment is loose, that gets the difference back as motion, having been pulled back by too high a state. Otherwise the difference is lost. Whatever comes clear of the slab is taken out of the cell, and its energy is corrected for the rest of its way by calculating it and the slab apart. The run ends 60 fs after the last atom had 1 eV or was on its way out, or at a limit of time or steps. It goes on for up to 510 fs after the hardest collision while a halogen, or a projectile heavier than He, is driven in and most of the energy is potential, since it may then rebound. If a bond has changed, an atom other than H is over 2 Å from its place, or the slab has gained or lost an atom, it's then relaxed with its back held, which is a sudden quench.", "surface": "The slab was cut from the bulk crystal, with 4 atomic layers. The lowest 2 are held at the bulk's places. The modified layer is the lowest of 27,015 structures that a search on learned potentials tried, of which r²SCAN+rVV10 in our DFT code relaxed and ranked the best. It needn't be the form that a plasma leaves. For this impact it was repeated sideways, to 2.5 times the area. The cell is Ti₈₀N₈₀F₄₀, over 178 Å², and 10.1 Å thick. Here only 40 atoms count as its back, and the rest are free. Before the impact, as judged by distance, 40 of the cell's 40 F atoms are already bonded to the host.", "known_errors": "This is one trajectory, and no yield or mean. The first collision changes smoothly with the aim and the energy, but what leaves and what damage stays can change wholly with a shift of a few tenths of an Å, as a real surface's vibrations would bring. The surface is undamaged, where one under a plasma is soon disordered. The electrons stay in their ground state, so an ion's neutralisation energy and any heating of the electrons are left out. The usual cells' sizes and frictions were tested with the learned potential NEP89 and a ZBL repulsion, on 780 impacts of Ar at 25 to 75 eV on 13 surfaces, against cells of about 800 to 1,500 atoms, which for the amorphous ones were wider but no deeper. The projectile's fate was the same in 97%, and the energy that it kept differed by a mean 0.4% of the impact's. Where either cell lost an atom off its top, both lost as many in about 70%. The counts of broken bonds differed by 28% of their mean. This sort of impact hasn't been checked against measurements.", "doubts": ["Some of these results are doubtful; see the notes after them."], "depths": "Depths count down from the host's top, which is the highest atom of its own elements in the slab at rest, outside any loose molecule, and are negative above that. Bonds are judged by distance.", "first_atoms_near_the_line_of_flight_in_r²SCAN": [{"atom": "F", "depth_Å": -1.75, "off_the_line_by_Å": 0.1, "bonded_to": "1 Ti", "its_shortest_bond_Å": 1.75, "Bader_charge_e": -0.57}, {"atom": "Ti", "depth_Å": 0.0, "off_the_line_by_Å": 0.1, "bonded_to": "5 N and 1 F", "its_shortest_bond_Å": 1.75, "Bader_charge_e": 2.09}, {"atom": "N", "depth_Å": 2.2, "off_the_line_by_Å": 0.1, "bonded_to": "5 Ti", "its_shortest_bond_Å": 2.11, "Bader_charge_e": -1.64}, {"atom": "N", "depth_Å": 6.39, "off_the_line_by_Å": 0.1, "bonded_to": "5 Ti", "its_shortest_bond_Å": 1.98, "Bader_charge_e": -1.63}], "outcome_in_r²SCAN": "The Ar is reflected, and keeps 1.54 eV (6.2% of its energy). Nothing else leaves within 583 fs. No bond is left broken or new.", "the_trajectory_in_r²SCAN": {"fs": 583, "steps": 243, "the_projectile's_greatest_depth_Å": -2.63, "its_closest_approaches_Å": {"F": 1.49, "Ti": 2.86}, "what_came_clear": [{"what": "Ar", "through": "the top", "clear_after_fs": 135, "kinetic_energy_far_away_eV": 1.54, "degrees_from_the_normal": 40, "turned_by_degrees": 140, "cost_of_the_rest_of_its_way_when_taken_out_eV": 0.03}], "greatest_kinetic_energy_of_one_of_the_slab's_atoms_eV": {"Ti": {"in_the_trajectory": 13.59, "from_a_head-on_collision_of_two_free_atoms": 24.8}, "N": {"in_the_trajectory": 4.37, "from_a_head-on_collision_of_two_free_atoms": 19.22}, "F": {"in_the_trajectory": 4.73, "from_a_head-on_collision_of_two_free_atoms": 21.84}}, "where_the_energy_is_at_the_end_eV": {"the_motion_of_all_that_left": 1.54, "the_motion_of_all_that_stayed": 4.04, "potential_energy": 3.92, "taken_up_by_friction": 15.1, "lost_by_the_total's_error": 0.4}, "some_steps": {"columns": ["fs", "the projectile's depth, Å", "its kinetic energy, eV", "its nearest atom, Å", "the slab's kinetic energy, eV", "the potential energy, eV"], "rows": [[1.2, -4.97, 25.02, "F 3.22", 0.0, -0.02], [7.1, -4.32, 24.87, "F 2.57", 0.0, 0.12], [13.0, -3.68, 22.95, "F 1.95", 0.07, 1.93], [20.4, -3.0, 10.49, "F 1.50", 3.59, 10.87], [23.3, -2.82, 5.24, "F 1.51", 5.9, 13.78], [43.4, -2.77, 1.48, "F 2.37", 13.01, 10.34], [66.7, -3.22, 1.57, "F 2.75", 7.24, 15.79], [89.6, -3.7, 1.57, "F 2.92", 8.26, 14.55], [112.0, -4.17, 1.57, "F 3.25", 9.52, 12.8], [134.6, -4.66, 1.57, "F 3.68", 12.32, 9.19], [174.8, null, null, null, 12.7, 7.47], [544.2, null, null, null, 4.75, 4.0]]}}, "the_hardest_collision": {"about": "The step with the greatest force on the projectile, before anything had left. Its potential energy counts from the slab at rest and the projectile far away, and is a single point in each method on r²SCAN's structures. ", "fs": 23.3, "depth_Å": -2.82, "nearest_atom": "F", "distance_Å": 1.51, "r²SCAN_force_eV_per_Å": 31.2, "the_projectile's_kinetic_energy_eV": 5.24, "potential_energy_eV": {"r²SCAN": 13.77, "r²SCAN+rVV10": 13.61, "PBEsol": 13.14, "RPBE": 14.2}, "the_methods'_spread": "1.06 eV, which is 4% of the impact's energy"}, "starting_structure": {"about": "36 atoms at and beneath the first contact, relaxed in r²SCAN. All places are in Cartesian Å, with x and y from the aim, and z from the host's top. The line of flight crosses x = y = 0 at z = 0.00.", "cell": [[12.673, 4.224, 0.0], [-4.224, 12.673, 0.0], [0.0, 0.0, 24.1]], "atoms": ["F -0.09 -0.03 1.75", "F 2.02 2.08 1.75", "F 2.02 -2.14 1.75", "F -2.21 2.08 1.75", "F -2.21 -2.14 1.75", "F 4.13 -0.03 1.75", "F -0.09 4.19 1.75", "F -0.09 -4.26 1.75", "F -4.32 -0.03 1.75", "Ti -0.09 -0.03 0.00", "Ti 2.02 2.08 0.00", "Ti 2.02 -2.15 0.00", "Ti -2.21 2.08 0.00", "Ti -2.21 -2.15 0.00", "Ti 4.13 -0.03 0.00", "Ti -0.09 4.19 0.00", "Ti -0.09 -4.26 0.00", "Ti -4.32 -0.03 0.00", "N 2.02 -0.03 -0.30", "N -0.09 2.08 -0.30", "N -0.09 -2.15 -0.30", "N -2.21 -0.03 -0.30", "N 4.13 2.08 -0.30", "N 2.02 4.19 -0.30", "N 4.13 -2.15 -0.30", "N 2.02 -4.26 -0.30", "N -0.09 -0.03 -2.20", "N 2.02 2.08 -2.20", "N 2.02 -2.15 -2.20", "N -2.21 2.08 -2.20", "N -2.21 -2.15 -2.20", "N 4.13 -0.03 -2.20", "Ti 2.02 -0.03 -2.29", "Ti -0.09 2.08 -2.29", "Ti -0.09 -2.15 -2.29", "Ti -2.21 -0.03 -2.29"]}, "notes_on_the_results": {"doubts": ["The total energy fell by up to 0.59 eV (2% of the impact's energy)."]}, "run_times": ["r²SCAN relaxation in VASP (200 atoms): 9,812 s on 32 vCPUs (Intel Xeon).", "single points of a free atom or molecule in VASP, in several spin states (r²SCAN) (1 atoms): 32 s on 16 vCPUs (AMD EPYC).", "a leg of a r²SCAN trajectory in VASP, 11 runs (201 atoms): 11,470 to 17,938 s each on 32 vCPUs (AMD EPYC, Intel Xeon).", "single points in VASP (r²SCAN, r²SCAN+rVV10, PBEsol, RPBE), 2 runs (200 to 201 atoms): 2,013 to 2,049 s each on 32 vCPUs (AMD EPYC, Intel Xeon).", "single points of a free atom or molecule in VASP, in several spin states (r²SCAN, r²SCAN+rVV10, PBEsol, RPBE) (1 atoms): 54 s on 16 vCPUs (AMD EPYC).", "r²SCAN single point in VASP, with Bader's charges by critic2 (200 atoms): 6,662 s on 32 vCPUs (AMD EPYC)."]}